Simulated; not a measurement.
{"formula": "Ni3(AsO4)2", "space_group": "P2_1/c", "property": "refractive index and optical absorption", "method": {"name": "r²SCAN+U by independent particles, moved to HSE06's gap, without excitons, local fields, phonons or spin–orbit coupling", "program": "dft", "known_error": "We have no test on magnets, and in our tests on 54 other crystals with direct gaps over 1.2 eV, it missed the refractive index measured below the gap by 3% on average."}, "notes": ["In a magnet one shift for all transitions is crude, and those within an ion's own shell, which colour many such crystals, are missing.", "The onsets share the error of HSE06's gap. In our tests on 44 magnetic insulators of 3d metals, HSE06 missed the measured gap, mostly an edge of absorption, by 0.7 eV on average, and was usually too wide.", "The remaining notes are on the crystal's structure and ground state.", "In our tests on oxides of divalent Mn or Ni, the gap in r²SCAN with a U was mostly too narrow, by up to 1.8 eV.", "r²SCAN+U can choose the wrong magnetic order, or give one to a crystal that really has none."], "values": {"refractive_index_at_long_wavelengths": 1.91, "electronic_permittivity": 3.65, "refractive_index_at_589_nm": 1.95, "refractive_index_at_589_nm_by_polarisation": {"at 32° from a": 1.91, "at 29° from c": 1.96, "along b": 1.97}, "birefringence_at_long_wavelengths": 0.056, "birefringence_at_589_nm": 0.058, "abbe_number": 37, "onset_of_direct_absorption_at_1_per_μm_eV": 4.95, "onset_above_band_gap_eV": 0.63, "onset_of_direct_absorption_at_10_per_μm_eV": 5.31, "direct_absorption_at_589_nm_per_μm": 0, "efficiency_of_an_ideal_solar_cell_0.5_μm_thick_by_direct_absorption_percent": 0.0}, "structure": {"cell": {"a": 5.776, "b": 9.574, "c": 10.203, "beta": 92.88}, "sites": [["Ni", "4e", 0.1162, 0.1348, 0.4657], ["Ni", "4e", 0.358, 0.1364, 0.216], ["Ni", "4e", 0.3614, 0.6228, 0.5578], ["As", "4e", 0.1254, 0.0561, 0.7953], ["As", "4e", 0.3663, 0.6565, 0.8812], ["O", "4e", 0.1139, 0.0044, 0.1325], ["O", "4e", 0.1179, 0.0072, 0.6356], ["O", "4e", 0.1327, 0.2329, 0.8057], ["O", "4e", 0.1553, 0.7326, 0.965], ["O", "4e", 0.368, 0.019, 0.3815], ["O", "4e", 0.3727, 0.5111, 0.3771], ["O", "4e", 0.3839, 0.7251, 0.729], ["O", "4e", 0.3969, 0.2444, 0.5468]], "relaxed_in": "r²SCAN+U (U = 2.4 eV on Ni)", "starting_structure": "a measured one from the Crystallography Open Database"}, "ground_state": {"method": "r²SCAN+U", "program": "dft", "energy_above_hull_meV_per_atom": 0, "magnetic_order": "antiferromagnetic"}, "notes_on_the_results": {"notes": ["Every transition is moved up by 1.10 eV, which makes the least direct gap 4.33 eV, as in HSE06. That is also its band gap.", "The transition across r²SCAN+U's least direct gap, at Γ, is weak: its Kane energy 2|p|²/m is 0.03 eV, as a mean over polarisations. The first transition at that point whose mean Kane energy is 1 eV or more lies 0.85 eV higher.", "Direct absorption that is under 1 per μm, but can still matter in a thick piece, begins at the least direct gap of 4.33 eV.", "Some polarisation reaches 1 per μm at 4.88 eV, and at 5.08 eV all of them do, a spread of 0.20 eV. The first polarisation lies at 17° from a and the last along c, 76° apart.", "Up to 11 eV, the mean ε₂, smoothed by 0.1 eV, has peaks of 2.7 at 6.1 eV and 3.1 at 7.2 eV."]}, "run_times": {"this_property": ["HSE06 single point with band energies (52 atoms, 12 k-points, bands at 6 k-points, spin-polarised): 1.8 min on 32 vCPUs (AMD EPYC).", "r²SCAN+U single point with independent-particle optics (52 atoms, 72 k-points, 36-point k-mesh for the optics, 456 bands, k·p interpolation between the k-points, spin-polarised): 5.7 min on 16 vCPUs (AMD EPYC).", "r²SCAN+U single point with independent-particle optics (52 atoms, 72 k-points, 1 k-point for the optics, 135 empty bands, spin-polarised): 11 min on 16 vCPUs (AMD EPYC).", "Together these used 5.3 vCPU-hours."]}}